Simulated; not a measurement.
{"formula": "C7H12INO", "space_group": "P-1", "property": "relaxed structure and formation energy", "method": {"name": "r²SCAN+rVV10", "program": "dft", "known_error": "On molecular and organic crystals with hydrogen in our tests, none with a Hubbard U, it put 14 formation energies 0.1 eV per atom below their measured enthalpies, and made volumes 5% too small, on average. Its competing phases and elements may have used any of our builds. Put on one zero, their energies agreed within 0.13 meV per atom in nine of ten, but about one magnetic run in fifty ended in another state."}, "notes": ["The values with spin–orbit coupling rest on a further run, with no atom moved. All the others leave it out.", "The hull is built from a list of measured and predicted phases of these elements, in the same method. Most of those were relaxed by a learned potential and then loosely by DFT, which in a few left the potential's cell as it was.", "The formation energy leaves out zero-point energy, which matters with so much hydrogen, and in our tests those of compounds rich in N–H bonds lay 0.06 to 0.19 eV per atom below their measured enthalpies.", "The cohesive energy is relative to free atoms, and not to free molecules.", "An organic compound can lie far above the hull and still keep, since its bonds change only over high barriers.", "The groups are judged by their atoms' distances, and leave out bonds to metals.", "A label such as C1 counts that element's sites, in the structure's order.", "The formation energy is relative to graphite, H₂ molecules, O₂ molecules, N₂ molecules and solid I₂.", "Our list of phases has no other structure of this formula, so none was compared.", "In a crystal of molecules, the gap in r²SCAN+rVV10 was typically 35 to 45% narrower than by G₀W₀ in our tests."], "structure": {"cell": {"a": 4.686, "b": 7.587, "c": 11.885, "alpha": 76.89, "beta": 84.83, "gamma": 80.14}, "sites": [["C", "2i", 0.0109, 0.1804, 0.0982], ["C", "2i", 0.0525, 0.4736, 0.2165], ["C", "2i", 0.103, 0.1491, 0.3552], ["C", "2i", 0.1469, 0.35, 0.3311], ["C", "2i", 0.1526, 0.0019, 0.1763], ["C", "2i", 0.2242, 0.3114, 0.0556], ["C", "2i", 0.2938, 0.0355, 0.2782], ["H", "2i", 0.0662, 0.8525, 0.9773], ["H", "2i", 0.0614, 0.6148, 0.2204], ["H", "2i", -0.0166, 0.917, 0.2085], ["H", "2i", 0.0262, 0.4102, 0.4002], ["H", "2i", 0.1253, 0.8619, 0.6506], ["H", "2i", 0.1773, 0.7556, 0.8565], ["H", "2i", 0.1737, 0.5302, 0.7968], ["H", "2i", 0.1514, 0.0933, 0.4456], ["H", "2i", 0.3145, 0.9269, 0.1251], ["H", "2i", 0.3759, 0.3553, 0.3401], ["H", "2i", 0.3803, 0.5295, 0.0837], ["H", "2i", 0.4945, 0.091, 0.2499], ["O", "2i", 0.3897, 0.2961, 0.9693], ["N", "2i", 0.2365, 0.4393, 0.1158], ["I", "2i", 0.4691, 0.764, 0.3825]], "relaxed_in": "r²SCAN+rVV10", "before_relaxation": {"source": "a measured one from the Crystallography Open Database", "space_group": "P-1", "cell": {"a": 4.919, "b": 7.728, "c": 12.222, "alpha": 75.24, "beta": 83.76, "gamma": 78.47}, "sites": [["C", "2i", 0.0419, 0.1767, 0.0989], ["C", "2i", 0.0533, 0.4663, 0.2142], ["C", "2i", 0.1184, 0.1437, 0.3532], ["C", "2i", 0.1492, 0.344, 0.3265], ["C", "2i", 0.1795, 0.0011, 0.1782], ["C", "2i", 0.2401, 0.31, 0.0574], ["C", "2i", 0.3055, 0.0322, 0.2783], ["H", "2i", 0.0213, 0.8523, 0.9656], ["H", "2i", 0.0394, 0.592, 0.2173], ["H", "2i", 0.042, 0.9237, 0.2066], ["H", "2i", 0.0478, 0.3962, 0.3865], ["H", "2i", 0.0735, 0.8619, 0.6548], ["H", "2i", 0.1194, 0.7672, 0.8613], ["H", "2i", 0.1311, 0.5514, 0.7961], ["H", "2i", 0.1589, 0.0882, 0.4316], ["H", "2i", 0.3244, 0.9372, 0.135], ["H", "2i", 0.344, 0.3477, 0.3299], ["H", "2i", 0.3567, 0.5048, 0.0931], ["H", "2i", 0.463, 0.094, 0.248], ["O", "2i", 0.4044, 0.2977, 0.975], ["N", "2i", 0.2364, 0.4344, 0.1159], ["I", "2i", 0.473, 0.7622, 0.3827]]}}, "values": {"formation_energy_eV_per_atom": -0.218, "energy_above_hull_meV_per_atom": 152, "cohesive_energy_eV_per_atom": 4.36, "band_gap_eV": 3.61, "gap_is_direct": false, "least_direct_gap_eV": 3.65, "density_g_per_cm3": 2.08, "volume_Å3_per_atom": 9.2, "magnetic_order": "none", "formation_energy_with_spin_orbit_eV_per_atom": -0.217, "band_gap_with_spin_orbit_eV": 3.53, "least_direct_gap_with_spin_orbit_eV": 3.56, "covalent_groups_of_non_metals_per_formula_unit": {"C7H12INO": 1}, "dimensions_of_bonding": 0, "is_polar": false, "nearest_neighbours_Å": {"H–N": 1.03, "C–H": 1.09, "C–O": 1.24, "C–I": 2.21}, "neighbours": {"C1, C3, C4 and C5": "2 H at 1.09 to 1.10 Å (106 to 108° apart) and 2 C at 1.50 to 1.54 Å (C–C–C 112 to 118°)", "C2": "2 H at 1.09 Å (106° apart), 1 N at 1.46 Å and 1 C at 1.52 Å (N–C–C 115°)", "C6": "1 O at 1.24 Å, 1 N at 1.34 Å (O–C–N 122°) and 1 C at 1.50 Å", "C7": "1 H at 1.09 Å, 2 C at 1.52 and 1.53 Å (C–C–C 117°) and 1 I at 2.21 Å", "H1, H2, H3, H4, H5, H6, H7, H8, H9, H10 and H12": "1 C at 1.09 to 1.10 Å", "H11": "1 N at 1.03 Å, facing 1 O at 1.82 Å (N–H···O 175°)", "O": "1 C at 1.24 Å", "N": "1 H at 1.03 Å and 2 C at 1.34 and 1.46 Å (C–N–C 127°)", "I": "1 C at 2.21 Å"}, "lowest_mixture_of_other_formulas": [{"formula": "CH4", "space_group": "I-43m", "share_of_atoms": 0.341, "formation_energy_eV_per_atom": -0.258, "structure_is_from": "the Materials Project"}, {"formula": "NH4I", "space_group": "P4/nmm", "share_of_atoms": 0.273, "formation_energy_eV_per_atom": -0.499, "structure_is_from": "the Materials Project"}, {"formula": "C", "share_of_atoms": 0.25}, {"formula": "H2O", "space_group": "R-3", "share_of_atoms": 0.136, "formation_energy_eV_per_atom": -1.067, "structure_is_from": "the Materials Project"}], "energy_above_that_mixture_meV_per_atom": 152}, "measured": ["Measured at an unlisted temperature: a = 4.919 Å, b = 7.728 Å, c = 12.222 Å, α = 75.24°, β = 83.76° and γ = 78.47° (Journal of Organic Chemistry, 2005; COD 4020132). The relaxed volume is 7.9% smaller. In the measured cell, the relaxed fractional coordinates put every atom but H within 0.15 Å of its measured place, and every H within 0.30 Å. A measured place of H is often rough, above all where it was found with X-rays, which hardly see H and put it too near the atom that it is bonded to.", "Measured: volume 9.99 Å³/atom (293 K, diffraction)."], "notes_on_the_results": {"notes": ["DFT reaches this structure both by itself and after a learned potential has taken the relaxation's first steps. No distortion of lower symmetry was looked for, except any that an order of spins or orbitals brings, so the crystal may be unstable against one.", "Its volume ends 8% smaller than in the measured structure from which it began. The calculation leaves out thermal and zero-point expansion.", "The strongest bonds, judged by their lengths, form separate C₇H₁₂ONI groups, and the shortest contact between those is H–O at 1.82 Å. Between atoms other than H it is O–N at 2.84 Å.", "No moments survive from a start with parallel spins.", "The band gap is indirect, from Γ to the zone-boundary point k = (0, 0.5, 0.5). The least direct gap lies at Γ. Here k is in the reciprocal axes of the conventional cell."]}, "run_times": {"relaxation_and_ground_state": ["The learned potential PET-MAD, first guess at the structure, which DFT may not use (44 atoms): 52 s on 4 vCPUs (AMD EPYC).", "r²SCAN+rVV10 single point, 3 runs (44 atoms, 24 k-points): from 4 s to 9 s (spin-polarised) on 16 vCPUs (AMD EPYC), summing to 20 s.", "r²SCAN+rVV10 relaxation, 4 runs (44 atoms): from 14 s (18 k-points, 8 steps) to 30 s (24 k-points, 13 steps) on 16 vCPUs (AMD EPYC), summing to 75 s.", "r²SCAN+rVV10 single point with band energies, 2 runs (44 atoms, 24 k-points): 9 s (bands at 29 k-points) and 11 s (bands at 122 k-points) on 16 vCPUs (AMD EPYC).", "r²SCAN+rVV10+SOC single point with band energies (44 atoms, 24 k-points, bands at 14 k-points): 20 s on 16 vCPUs (AMD EPYC).", "Together these used 39 vCPU-minutes."]}}